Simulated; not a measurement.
{"formula": "CsNiVBr6", "space_group": "C2", "property": "magnetic ground state among collinear orders", "method": {"name": "r²SCAN+U+rVV10 (U = 2.4 eV on Ni and 1 eV on V)", "program": "dft", "known_error": "On oxides and halides with a U in our tests, it told rightly whether a magnet has a net moment or is an antiferromagnet in 158 of 184, missed measured ordered moments by 0.3 μB on average, and gave an order to 10 of 11 that really have none. Its competing phases and elements may have used any of our builds. Put on one zero, their energies agreed within 0.13 meV per atom in nine of ten, but about one magnetic run in fifty ended in another state."}, "notes": ["The moments are spins alone, and a site's is that within a sphere whose radius is about 0.4 of its atom's shortest bond.", "A label such as Br3 counts that element's sites, in the structure's order.", "The crystal's structure is within 0.1 Å of space group P312.", "In our tests on five chlorides and bromides, the gap in r²SCAN with a U was up to 1.5 eV too narrow.", "With a U, an order of the d orbitals can distort a crystal far more than it really does."], "caution": "Some of these results are doubtful; see the notes after them.", "values": {"magnetic_order": "ferrimagnetic", "kind_of_order_is_decided_in_this_method": true, "net_moment_μB_per_formula_unit": 0.0, "site_moments_μB": {"Ni": 1.63, "V": -1.85, "Br3": 0.05, "Br2": 0.06, "Br1": 0.06}, "list_of_orders": [{"order": "spins opposed in all of the Ni–V pairs at 3.78 Å, all at 3.81 Å and all of the Ni–Ni pairs at 8.18 Å", "energy_meV_per_magnetic_atom": -7.8}, {"order": "the ground state's order (spins opposed in all of the Ni–V pairs at 3.78 Å, all at 3.81 Å and none of the Ni–Ni pairs at 8.18 Å)", "energy_meV_per_magnetic_atom": -7.8}, {"order": "spins opposed in all of the Ni–V pairs at 3.78 Å, none at 3.81 Å and none of the Ni–Ni pairs at 8.18 Å", "energy_meV_per_magnetic_atom": -6.2}, {"order": "parallel spins", "energy_meV_per_magnetic_atom": 0}]}, "structure": {"cell": {"a": 6.571, "b": 11.364, "c": 8.171, "beta": 90.35}, "sites": [["Cs", "2a", 0, 0, 0], ["Ni", "2b", 0, 0.6671, 0.5], ["V", "2b", 0, 0.3317, 0.5], ["Br", "4c", 0.1316, 0.4999, 0.6798], ["Br", "4c", 0.1815, 0.1833, 0.6783], ["Br", "4c", 0.1815, 0.8194, 0.6779]], "relaxed_in": "r²SCAN+U+rVV10 (U = 2.4 eV on Ni and 1 eV on V)", "starting_structure": "a calculated one from the Alexandria database"}, "ground_state": {"method": "r²SCAN+U+rVV10", "program": "dft", "energy_above_hull_meV_per_atom": 64}, "notes_on_the_results": {"notes": ["By their coarse meshes of k-points, the list's energies can be several meV off.", "The crystal's relaxation began in space group P312 with 9 atoms in the primitive cell, and didn't keep that symmetry.", "Spins are opposed in all of the Ni–V pairs at 3.78 Å and in all at 3.81 Å.", "This is the lowest state found from 13 collinear starts. The list's distances and energies, per Ni or V atom, are from rougher runs with fewer k-points, on the structure relaxed from parallel spins. With the two compared states relaxed and with the full k-points, this state lies 7.9 meV per Ni or V atom below parallel spins. The list leaves out further states, from −6.2 up.", "The electrons with a U may settle in several states, and this is the lowest that a search found in this cell. The orbitals with a U have less symmetry than the starting structure, and the atoms were free to follow. A run that starts from free atoms' orbitals, with high parallel spins, ends instead in a metal. That lies 38 meV per atom above the lowest state that a search of the orbitals finds, with both on a starting guess that a learned potential had relaxed and DFT hadn't."]}}